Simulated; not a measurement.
{"formula": "K3Pu3SbSe8", "space_group": "R-3m", "property": "magnetic ground state among collinear orders", "method": {"name": "r²SCAN+rVV10", "program": "dft", "known_error": "On compounds of Ce, Yb and the actinides in our tests, it told rightly whether a magnet has a net moment or is an antiferromagnet in 29 of 41, and gave moments to 30 of 43 that have no magnetic order."}, "notes": ["The moments are spins alone, and a site's is that within a sphere whose radius is about 0.4 of its atom's shortest bond.", "A label such as Se1 counts that element's sites, in the structure's order.", "The values with spin–orbit coupling rest on a further run, with no atom moved and the spins started along c. All the others leave it out. A small change in an actinide's spin doesn't show that the coupling matters little.", "The polarisation is averaged over about 0.1 eV.", "A partly filled 5f shell has several states in r²SCAN, and a calculation can end in one that is up to 0.1 eV per atom above the lowest, with another gap and another ranking of the magnetic orders.", "The moments on plutonium are the spins alone, without the orbital moment, which opposes the spin and is usually as large or larger. The real moments on plutonium, and their order, may be quite different, or they may vanish. With five 5f electrons plutonium's real moment is about 1 μB at most, and with six it is zero, so a larger spin here doesn't mean a larger real moment.", "r²SCAN+rVV10 can give a metal moments that are too large, or that the real one lacks, and can choose the wrong order."], "caution": "Some of these results are doubtful; see the notes after them.", "values": {"magnetic_order": "ferromagnetic", "kind_of_order_is_decided_in_this_method": false, "net_moment_μB_per_formula_unit": 14.0, "magnetisation_T": 0.35, "site_moments_μB": {"Pu": 4.62, "Se1": -0.09, "Se2": -0.08}, "spin_polarisation_at_fermi_level_percent": 100, "whole_band_gap_of_the_insulating_spin_eV": 2.02, "with_spin_orbit": {"sizes_of_spin_moments_μB": {"Pu": 4.43}, "net_spin_moment_μB_per_formula_unit": 13.56}, "without_it_on_the_same_k_points": {"sizes_of_spin_moments_μB": {"Pu": 4.62}, "net_spin_moment_μB_per_formula_unit": 14.0}, "list_of_orders": [{"order": "parallel spins", "energy_meV_per_magnetic_atom": 0}, {"order": "spins opposed in none of the Pu–Pu pairs at 4.23 Å and all at 7.94 Å", "energy_meV_per_magnetic_atom": 0.0}, {"order": "spins opposed in 1/3 of the Pu–Pu pairs at 4.23 Å and 5/6 at 7.94 Å", "energy_meV_per_magnetic_atom": 23}, {"order": "spins opposed in 1/3 of the Pu–Pu pairs at 4.23 Å and 2/3 at 7.94 Å", "energy_meV_per_magnetic_atom": 24}]}, "structure": {"cell": {"a": 8.452, "c": 22.655}, "sites": [["K", "9d", 0.5, 0, 0.5], ["Pu", "9e", 0.5, 0, 0], ["Sb", "3a", 0, 0, 0], ["Se", "6c", 0, 0, 0.2632], ["Se", "18h", 0.1671, 0.8329, 0.5991]], "relaxed_in": "r²SCAN+rVV10", "starting_structure": "a calculated one from the Alexandria database"}, "ground_state": {"method": "r²SCAN+rVV10", "program": "dft", "energy_above_hull_meV_per_atom": 18}, "notes_on_the_results": {"notes": ["By their coarse meshes of k-points, the list's energies can be several meV off.", "The magnetic order is undecided, since the lowest states are too close to rank with confidence. One of them has opposed spins and no net moment, and the values are for another.", "This is the lowest state found from six collinear starts. The list's distances and energies, per Pu, are from rougher runs with fewer k-points, on the structure relaxed from parallel spins. With the full k-points, and relaxed only where that promised a gain, the best other state lies within 0.1 meV per Pu of it. The list leaves out further states, from +39 up.", "The ground state's Fermi level lies less than 0.1 eV below a gap of about 0.4 eV, with 1 hole between them for every 15 atoms. It is a half-metal, with its gap in the minority spin. r²SCAN puts the filled 5f levels of plutonium too high and the empty ones too low, which can close a gap, and then makes its magnetic order and spin polarisation unreliable."]}}